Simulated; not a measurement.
{"property": "how strain changes a hop's barrier", "host": "fcc Ir", "formula": "Ir", "defect": "a vacancy of Ir", "symbol": "v_Ir", "method": "Plane-wave PAW DFT, in a supercell of 108 sites with 4×4×4 k-points, Methfessel–Paxton smearing of 0.2 eV and the defect's own symmetry, at 0 K and without vibrations, dispersion or spin–orbit coupling. The hop is a nearest neighbour's into the vacancy, and no other path was searched. PBEsol relaxed the atoms to 0.005 eV/Å without strain, and to 0.01 at each strain of the series. The saddle, to twice those forces, came from a minimum-mode search on 2×2×2 k-points that tested its curvature and order once but not its ends, and was mostly followed by relaxations across that mode and our own Newton steps along it. r²SCAN and RPBE each moved the atoms again, without strain. Each method has its own lattice and elastic constants, and its cutoff's middle is 390 eV in PBEsol, 570 eV in r²SCAN and 390 eV in RPBE. Each relaxed cell was searched for lower electronic states of that symmetry. A strained one starts from the unstrained structure and magnetic order, so another form may come lower under strain. Dipoles come from the stress less the perfect supercell's, averaged over the defect's own symmetry.", "known_error": "This kind missed its check against measurements. The main methods missed five measured migration volumes, all small and four of them in metals, by 93% of their mean size on average, and one in its sign. PBEsol came within 15% on average of ten activation volumes of diffusion in Cu, Ag, Au and Al, but those are mostly the vacancy's formation. Five interstitials' anisotropies at rest in bcc metals came within 4% on average, though four were measured only as one range. No compound or saddle's anisotropy was checked. The k-mesh suits the barrier and the migration volume, in which its error mostly cancels, but is coarse for each state's own relaxation volume and dipole. ", "definitions": "Strain and stress are positive in tension. The conventional cell's a lies along x and its b in the plane of x and y, and tensors are listed as xx, yy, zz, yz, xz and xy. The elastic dipole is minus the formation energy's slope in the strain, with the atoms' chemical potentials fixed. The relaxation volume is that energy's slope in the pressure, where 1 Å³ is 6.24 meV/GPa. It's the crystal's change of volume at a fixed number of sites. An atom's listed neighbours are only its nearest, and may leave out bonds that are over about a tenth longer. So these volumes and the series leave out the new site that a vacancy's atom may take elsewhere, which its formation volume and enthalpy would include. The barrier is the saddle's energy over the lowest form's, which needn't lie beside it, and leaves out the defect's formation. The migration dipole is the saddle's less the mean over the lowest form's orientations, and a positive migration volume means that pressure raises the barrier. Under biaxial strain the crystal is a film on the named plane with a free face, and under uniaxial stress a bar along the named direction with free sides, both by linear elasticity. Slopes are for the printed orientation under each equivalent plane or direction. The series takes at each sign the one that lowers the energy most, as if the defect could turn, and does so for the form and the saddle separately, so it gives the easiest copy of this hop, which needn't be enough for long-range travel. The barrier's slopes hold only while a strain splits the lowest form's orientations by less than kT.", "notes": [], "host_crystal": {"space_group": "Fm-3m", "a_b_c_Å": {"PBEsol": [3.83, 3.83, 3.83], "r²SCAN": [3.845, 3.845, 3.845], "RPBE": [3.886, 3.886, 3.886]}, "volume_per_atom_Å3": {"PBEsol": 14.05, "r²SCAN": 14.21, "RPBE": 14.67}, "bulk_modulus_GPa": {"PBEsol": 387, "r²SCAN": 378, "RPBE": 332}, "elastic_constants_in_PBEsol_GPa": {"C11": 649, "C12": 257, "C44": 286}}, "lowest_form": {"structure_in_PBEsol": {"point_group_within_0.04_Å": "m-3m", "in_words": "A site of Ir, which in the perfect crystal has 12 neighbours at a mean 2.71 Å, is empty, with 12 Ir at 2.67 Å from its middle.", "nearest_atoms_Å": ["Ir 1.89 1.89 0.00", "Ir 1.89 0.00 1.89", "Ir 1.89 0.00 -1.89", "Ir -1.89 1.89 0.00", "Ir -1.89 -1.89 0.00", "Ir 0.00 -1.89 -1.89", "Ir -1.89 0.00 1.89", "Ir 0.00 1.89 1.89", "Ir 0.00 -1.89 1.89", "Ir 1.89 -1.89 0.00", "Ir -1.89 0.00 -1.89", "Ir 0.00 1.89 -1.89"]}, "elastic_dipole_eV": {"PBEsol": [-12.8, -12.8, -12.8, 0.0, 0.0, 0.0], "r²SCAN": [-12.7, -12.7, -12.7, 0.0, 0.0, 0.0], "RPBE": [-11.3, -11.3, -11.3, 0.0, 0.0, 0.0]}, "relaxation_volume_Å3": {"PBEsol": -5.3, "r²SCAN": -5.4, "RPBE": -5.5}}, "saddle": {"structure_in_PBEsol": {"point_group_within_0.04_Å": "mmm", "in_words": "One Ir lies between the sites, with 4 Ir at 2.48 Å. A site of Ir, which in the perfect crystal has 12 neighbours at a mean 2.71 Å, is empty, with 11 Ir at 2.58 to 2.83 Å from its middle. A second has the same distances.", "nearest_atoms_Å": ["Ir 0.00 0.00 0.00", "Ir 0.99 -0.99 2.04", "Ir -0.99 0.99 2.04", "Ir 0.99 -0.99 -2.04", "Ir -0.99 0.99 -2.04", "Ir -2.76 0.89 0.00", "Ir -0.89 2.76 0.00", "Ir 2.76 -0.89 0.00", "Ir 0.89 -2.76 0.00", "Ir 2.85 2.85 0.00", "Ir -2.85 -2.85 0.00", "Ir -2.87 -0.97 1.91", "Ir 0.97 2.87 1.91", "Ir 2.87 0.97 1.91", "Ir -0.97 -2.87 1.91", "Ir -2.87 -0.97 -1.91", "Ir 0.97 2.87 -1.91", "Ir 2.87 0.97 -1.91", "Ir -0.97 -2.87 -1.91"]}, "Bader_charges_and_volumes_in_PBEsol": "Ir +0.07 e and 16.8 Å³", "elastic_dipole_eV": {"PBEsol": [-11.0, -11.0, 7.7, 0.0, 0.0, 3.6], "r²SCAN": [-10.5, -10.5, 8.0, 0.0, 0.0, 4.0], "RPBE": [-9.5, -9.5, 7.6, 0.0, 0.0, 3.5]}, "relaxation_volume_Å3": {"PBEsol": -2.0, "r²SCAN": -1.8, "RPBE": -1.8}}, "hop": {"largest_moves_between_its_ends": "Ir by (-1.9, -1.9, 0.0) Å", "barrier_eV": {"PBEsol": 2.78, "r²SCAN": 2.66, "RPBE": 2.5}, "migration_dipole_eV": {"PBEsol": [1.7, 1.7, 20.4, 0.0, 0.0, 3.6], "r²SCAN": [2.2, 2.2, 20.7, 0.0, 0.0, 4.0], "RPBE": [1.8, 1.8, 18.9, 0.0, 0.0, 3.5]}, "migration_volume_Å3": {"PBEsol": 3.3, "r²SCAN": 3.5, "RPBE": 3.6}, "slopes_of_the_barrier": {"meV_per_%_of_biaxial_strain": {"(1 1 1), (1 1 -1)": {"PBEsol": -83, "r²SCAN": -84, "RPBE": -78}, "(1 -1 -1), (1 -1 1)": {"PBEsol": -154, "r²SCAN": -165, "RPBE": -148}}, "meV_per_%_of_strain_under_uniaxial_stress": {"[1 0 0], [0 1 0]": {"PBEsol": 45, "r²SCAN": 43, "RPBE": 39}, "[0 0 1]": {"PBEsol": -194, "r²SCAN": -195, "RPBE": -179}}}, "classical_rates_with_an_assumed_prefactor_of_1e13_per_s": {"at_400_°C": {"log10_of_hops_per_s": {"PBEsol": -7.8, "r²SCAN": -6.9, "RPBE": -5.7}, "factor_at_1_GPa_of_pressure": {"PBEsol": 0.7, "r²SCAN": 0.68, "RPBE": 0.68}, "range_of_the_methods_in_decades": 2.1}}}, "agreement_of_the_methods": "Each of the defect's volumes and slopes has 3 methods. Of the 7 that aren't close to zero, they agree on every sign, and their range is a median 8% of the largest size.", "series_in_PBEsol": {"hydrostatic_pressure": {"volume_change_%": [-1.5, 0.0, 1.5], "pressure_GPa": [6.04, 0.0, -5.57], "lowest_form": {"mean_distance_from_an_empty_site_of_Ir_to_its_neighbours_Å": [2.654, 2.67, 2.687]}, "saddle": {"mean_distance_from_an_empty_site_of_Ir_to_its_neighbours_less_any_that_has_left_its_site_Å": [2.706, 2.721, 2.737]}, "barrier_eV": [2.896, 2.775, 2.657]}, "biaxial_strain_on_(1 1 1)_unless_another_is_named": {"strain_%": [-2.0, -1.0, 0.0, 1.0, 2.0], "stress_GPa": [-19.63, -9.21, 0.0, 8.11, 15.22], "volume_change_per_unit_strain": 1.49, "lowest_form": {"mean_distance_from_an_empty_site_of_Ir_to_its_neighbours_Å": [2.638, 2.654, 2.67, 2.687, 2.705]}, "saddle": {"plane": ["(1 1 1)", "(1 1 1)", null, "(1 -1 -1)", "(1 -1 -1)"], "mean_distance_from_an_empty_site_of_Ir_to_its_neighbours_less_any_that_has_left_its_site_Å": [2.689, 2.705, 2.721, 2.736, 2.751]}, "barrier_eV": [2.881, 2.844, 2.775, 2.615, 2.442]}, "uniaxial_stress_along_[1 0 0]_unless_another_is_named": {"strain_%": [-1.0, 0.0, 1.0], "stress_GPa": [-5.1, 0.0, 4.96], "volume_change_per_unit_strain": 0.43, "lowest_form": {"mean_distance_from_an_empty_site_of_Ir_to_its_neighbours_Å": [2.665, 2.67, 2.675]}, "saddle": {"direction": ["[1 0 0]", null, "[0 0 1]"], "mean_distance_from_an_empty_site_of_Ir_to_its_neighbours_less_any_that_has_left_its_site_Å": [2.717, 2.721, 2.725]}, "barrier_eV": [2.721, 2.775, 2.58]}}, "run_times": ["PBEsol relaxation and search for lower states of the perfect supercell, in the DFT code (108 atoms): 64 s on 32 vCPUs (AMD EPYC).", "PBEsol relaxation and search for lower states, in the DFT code (107 atoms): 223 s on 32 vCPUs (AMD EPYC).", "PBEsol relaxations and searches for lower states under strain of the perfect supercell, in the DFT code, 5 runs (108 atoms): 132 to 537 s each on 32 vCPUs (AMD EPYC).", "PBEsol relaxations and searches for lower states under strain, in the DFT code, 3 runs (107 atoms): 481 to 807 s each on 32 vCPUs (AMD EPYC).", "PBEsol saddle search, in the DFT code (107 atoms): 405 s on 32 vCPUs (AMD EPYC).", "PBEsol saddle search and search for lower states, in the DFT code (107 atoms): 276 s on 32 vCPUs (AMD EPYC).", "PBEsol saddle searches and searches for lower states under strain, in the DFT code, 3 runs (107 atoms): 574 to 1,755 s each on 32 vCPUs (AMD EPYC).", "r²SCAN relaxation and search for lower states of the perfect supercell, in the DFT code (108 atoms): 136 s on 32 vCPUs (AMD EPYC).", "r²SCAN relaxation and search for lower states, in the DFT code (107 atoms): 634 s on 32 vCPUs (AMD EPYC).", "r²SCAN saddle search and search for lower states, in the DFT code (107 atoms): 840 s on 32 vCPUs (AMD EPYC).", "RPBE relaxation and search for lower states of the perfect supercell, in the DFT code (108 atoms): 66 s on 32 vCPUs (AMD EPYC).", "RPBE relaxation and search for lower states, in the DFT code (107 atoms): 249 s on 32 vCPUs (AMD EPYC).", "RPBE saddle search and search for lower states, in the DFT code (107 atoms): 275 s on 32 vCPUs (AMD EPYC)."]}